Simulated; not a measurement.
{"formula": "Mn2P2O7", "space_group": "C2/m", "property": "relaxed structure and ground state", "method": {"name": "r²SCAN", "program": "dft", "in_general": "The crystal is relaxed with density functional theory in a plane-wave PAW code, using r²SCAN, a meta-GGA functional, with spin. DFT starts from a learned potential's guess (PET-MAD or PET-OMat) where that lies near the starting structure, and from the starting structure too where the guess goes far. A few collinear magnetic orders are tried wherever a moment survives, and the relaxation keeps the starting symmetry unless such an order lowers it. All this is at 0 K, for perfectly ordered crystals, without zero-point energy, spin–orbit coupling, a Hubbard U or long-range dispersion forces."}, "structure": {"cell": {"a": 6.637, "b": 8.57, "c": 4.545, "beta": 102.79}, "sites": [["Mn", "4g", 0, 0.3085, 0], ["P", "4i", 0.2167, 0, 0.4085], ["O", "2c", 0, 0, 0.5], ["O", "4i", 0.3741, 0, 0.7083], ["O", "8j", 0.2257, 0.1477, 0.2248]], "relaxed_in": "r²SCAN", "starting_structure": "a calculated one from the Materials Project", "before_relaxation": {"space_group": "C2/m", "cell": {"a": 6.617, "b": 8.546, "c": 4.537, "beta": 102.53}, "sites": [["Mn", "4g", 0, 0.3089, 0], ["P", "4i", 0.2167, 0, 0.4089], ["O", "2c", 0, 0, 0.5], ["O", "4i", 0.3733, 0, 0.7079], ["O", "8j", 0.2259, 0.1477, 0.2252]]}}, "values": {"volume_Å3_per_atom": 11.46, "density_g_per_cm3": 3.74, "formation_energy_eV_per_atom": -2.342, "cohesive_energy_eV_per_atom": 5.35, "band_gap_eV": 3.58, "least_direct_gap_eV": 3.58, "magnetic_order": "antiferromagnetic", "net_spin_moment_μB_per_formula_unit": 0.0, "largest_atomic_spin_moment_μB": 4.22}, "notes_on_the_results": {"notes": ["Relaxed Mn₂P₂O₇: space group C2/m, 11 atoms in the primitive cell, 11.46 Å³ per atom, 3.74 g/cm³", "Neighbours: Mn has 6 O (2 at 2.12, 2 at 2.16 and 2 at 2.31 Å). P has 4 O (3 at 1.52 and 1 at 1.58 Å). O1 has 2 P at 1.58 Å (180° apart). O2 has 1 P at 1.52 Å and 2 Mn at 2.16 Å. O3 has 1 P at 1.52 Å and 2 Mn at 2.12 and 2.31 Å. The shortest Mn–Mn distance is 3.28 Å.", "Formation energy: −2.342 eV per atom, from antiferromagnetic δ-Mn (space group Im-3m, lower in r²SCAN than its usual form), black P (space group Cmce; measured enthalpies start from red P or else from white P, which lies higher) and O₂ molecules.", "Magnetism: antiferromagnetic, with no net moment. Spins are opposed in all of the Mn–Mn pairs at 3.28 Å and in none at 3.47 Å. The spins form alternating (011) layers, 2.0 Å apart. The moments within atomic spheres, whose radii are about 0.4 of each atom's shortest bond and so grow with it, are Mn ±4.22, O3 ±0.04 μB.", "This is the lowest state found from 12 collinear starts. On the structure relaxed from parallel spins, rougher runs with fewer k-points give the states these energies in meV per Mn, by the share of Mn–Mn pairs that are opposed: this order (all at 3.28 Å, none at 3.47 Å and none at 4.54 Å), −5.0; none at 3.28 Å, none at 3.47 Å and all at 4.54 Å, −3.3; all at 3.28 Å, all at 3.47 Å and all at 4.54 Å, −3.3; none at 3.28 Å, half at 3.47 Å and all at 4.54 Å, −2.8; parallel, 0. With the full k-points, and relaxed only where that promised a gain, this state lies 5.0 meV per Mn below parallel spins. This order promised next to none, so its structure is the one to which the parallel start relaxed. The list leaves out further states, from −2.3 up.", "Band gap (r²SCAN): 3.58 eV, direct. That is in the zone of the magnetic cell, which is twice as large as the crystal's primitive cell and folds its bands."]}, "run_times": {"this_calculation": ["r²SCAN single point, 10 runs (spin-polarised): from 5 s (11 atoms, 48 k-points, light settings) to 12 s (11 atoms, 80 k-points) on 4 vCPUs (Intel Xeon), summing to 94 s.", "r²SCAN single point, 6 runs (spin-polarised): from 6 s (22 atoms, 32 k-points, light settings) to 17 s (22 atoms, 162 k-points) on 16 vCPUs, summing to 50 s.", "r²SCAN relaxation (11 atoms, 80 k-points, spin-polarised, 6 steps): 6 s on 16 vCPUs (AMD EPYC).", "r²SCAN single point with band energies, 2 runs (22 atoms, 162 k-points, spin-polarised): 11 s (bands at 38 k-points) and 21 s (bands at 101 k-points) on 16 vCPUs (AMD EPYC).", "Together these used 30 vCPU-minutes."]}}